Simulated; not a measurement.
{"formula": "Cs2NaInH6", "space_group": "Fm-3m", "property": "spin–orbit splittings at the band edges", "method": {"name": "r²SCAN with spin–orbit coupling", "program": "dft", "known_error": "In our tests on 11 semiconductors with no atom heavier than tellurium, r²SCAN's split-off energies were typically 5% under the measured ones (in Carrier and Wei, arXiv:cond-mat/0403409), while its gaps are usually too narrow, and its spin splittings have had only one test against measurement (Sakano et al., arXiv:1205.3005)."}, "notes": ["The bands, and so the gap, were made self-consistent with spin–orbit coupling, with no atom moved.", "The crystal has an inversion, which with time reversal keeps every level twofold, so no band's spins are split.", "The remaining notes are on the crystal's structure and ground state.", "The gap in r²SCAN is typically 20 to 30% too narrow, by our tests."], "structure": {"cell": {"a": 8.855}, "sites": [["Cs", "8c", 0.25, 0.25, 0.25], ["Na", "4a", 0, 0, 0], ["In", "4b", 0.5, 0.5, 0.5], ["H", "24e", 0.277, 0, 0]], "relaxed_in": "r²SCAN", "starting_structure": "a calculated one from the Materials Project"}, "values": {"r²SCAN_gap_without_the_coupling_eV": 1.77, "r²SCAN_gap_with_the_coupling_eV": 1.77, "valence_top_at": "X", "conduction_bottom_at": "Γ", "valence_spin_splitting_meV": 0, "valence_spin_splitting_coefficient_α_eV_Å": 0, "conduction_spin_splitting_meV": 0, "conduction_spin_splitting_coefficient_α_eV_Å": 0}, "ground_state": {"method": "r²SCAN", "program": "dft", "energy_above_hull_meV_per_atom": 3, "magnetic_order": "none"}, "notes_on_the_results": {"notes": ["Without the coupling, neither edge is a threefold level that lies clear of the other bands, so no split-off energy is given."]}, "run_times": {"this_property": ["r²SCAN+SOC single point with band energies (10 atoms, 4×4×4 k-mesh, with a search for the band edges over many further k-points): 4 s on 16 vCPUs (Intel Xeon)."]}}